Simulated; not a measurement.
{"formula": "K3Pu(PO4)2", "space_group": "P2_1/m", "property": "band gap", "method": {"name": "HSE06, without phonons or spin–orbit coupling", "program": "dft", "known_error": "We have no test on such magnets, and in our tests on four magnetic dioxides of actinides HSE06 missed the measured gap by 0.3 eV on average."}, "notes": ["HSE06's band edges were sought on its k-mesh, at points where the ground state's bands lie at or near their edges, and where its own levels pointed to a narrower gap. So a place that symmetry doesn't fix is usually taken from those bands, and is only rough.", "Spin–orbit coupling, which is left out, splits a partly filled f shell, and may change this gap markedly.", "Coordinates of k are in the reciprocal axes of the conventional cell.", "The remaining notes are on the crystal's structure and ground state.", "A partly filled 5f shell has several states in r²SCAN, and a calculation can end in one that is up to 0.1 eV per atom above the lowest, with another gap and another ranking of the magnetic orders.", "r²SCAN puts the filled 5f levels of plutonium too high and the empty ones too low, so the real gap may be much wider than r²SCAN's, as it was by 1.5 to 2 eV in our tests of three dioxides.", "r²SCAN can choose the wrong magnetic order, or give one to a crystal that really has none."], "caution": "The crystal's structure or ground state is in some doubt; see the notes after the results.", "values": {"band_gap_eV": 3.64, "gap_type": "direct", "valence_top_at": "near k = (0.47, 0.43, −0.5)", "conduction_bottom_at": "near k = (0.47, 0.43, −0.5)", "least_direct_gap_eV": 3.64, "band_gap_with_spin_orbit_eV": null}, "structure": {"cell": {"a": 7.442, "b": 5.632, "c": 9.588, "beta": 90.76}, "sites": [["K", "2e", 0.0098, 0.25, 0.1907], ["K", "2e", 0.3005, 0.25, 0.9158], ["K", "2e", 0.8618, 0.25, 0.5927], ["Pu", "2e", 0.5105, 0.25, 0.2901], ["P", "2e", 0.3048, 0.25, 0.5722], ["P", "2e", 0.7384, 0.25, 0.9132], ["O", "2e", 0.2167, 0.25, 0.4252], ["O", "2e", 0.5098, 0.25, 0.5533], ["O", "2e", 0.6807, 0.25, 0.068], ["O", "2e", 0.9421, 0.25, 0.8998], ["O", "4f", 0.2466, 0.0262, 0.6537], ["O", "4f", 0.3413, 0.526, 0.1585]], "relaxed_in": "r²SCAN", "starting_structure": "a guess, made by putting other elements into another crystal's structure, and relaxing or resizing it with learned potentials"}, "ground_state": {"method": "r²SCAN", "program": "dft", "energy_above_hull_meV_per_atom": 0, "band_gap_eV": 0.94, "band_gap_with_spin_orbit_eV": 0.81, "magnetic_order": "ferromagnetic", "kind_of_order_is_decided_in_this_method": false}, "notes_on_the_results": {"notes": ["Both edges belong to the majority spin.", "HSE06 with spin–orbit coupling isn't set up here for magnets. The change that the coupling makes in r²SCAN would leave a gap of 3.51 eV, but what it does to this partly filled shell there needn't hold in HSE06.", "The remaining notes are on the crystal's structure and ground state.", "The ground state's moments on plutonium are the spins alone, without the orbital moments that spin–orbit coupling brings. The real moments on plutonium, and their order, may be quite different, or they may vanish.", "The magnetic order is undecided, since the lowest states are too close to rank with confidence."]}, "run_times": {"this_property": ["HSE06 single point with band energies, 2 runs (28 atoms, 18 k-points, bands at 7 k-points, spin-polarised): 5.4 to 12 min each on 16 vCPUs.", "PBEsol+U single point, 2 runs (28 atoms, 8 k-points, spin-polarised): 28 to 76 s each on 4 vCPUs (Intel Xeon).", "PBEsol+U search for the lowest filling of the orbitals (28 atoms, 8 k-points, spin-polarised, light settings): 3.1 min on 4 vCPUs (Intel Xeon).", "Together these used 4.9 vCPU-hours."]}}